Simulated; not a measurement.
{"formula": "Nb3Sb2Te5", "space_group": "I-43m", "property": "point defect", "of": {"defect": "interstitial H"}, "method": {"name": "r²SCAN supercell at one k-point, searched from several starting structures in PBEsol, corrected for its size, and set against HSE06's band edges", "program": "VASP 6.6.1, with our DFT code for the band edges and the permittivity, and pydefect 0.10.1 for the correction", "known_error": "Hydrogen's levels were 0.07 eV from measured ones on average in eight semiconductors; formation energies were 0.5 eV off for Schottky and Frenkel pairs, nearly all in halides, and a like calculation of neutral oxygen vacancies was 0.8 eV off."}, "notes": ["H₂ is taken as no richer than at 1000 K and 1 bar, and all else is at 0 K.", "Only its likeliest places were calculated, so a lower one may have been missed. Only the nearest neighbours are listed, so longer bonds may be left out."], "caution": "Some of these results are doubtful; see the notes after them.", "values": {"host_band_gap_eV": 1.25, "stable_charges": [1, 0], "transition_levels": [{"charges": "+1/0", "above_valence_band_eV": 1.1, "below_conduction_band_eV": 0.15}], "formation_energy_with_fermi_level_at_valence_band_top_eV": {"+1": 0.87, "0": 1.97}, "formation_energy_with_fermi_level_in_mid_gap_eV": 1.49, "growth_for_these_energies": {"favours_the_defect": "most", "chemical_potentials_from_elements_at_0_K_eV": {"H": -0.71}, "in_equilibrium_with": ["H₂ gas at 1000 K and 1 bar"]}, "unpaired_electrons": {"+1": 0, "0": 1}}, "structure": {"cell": {"a": 9.892}, "sites": [["Nb", "12e", 0.3429, 0, 0], ["Sb", "8c", 0.1659, 0.1659, 0.1659], ["Te", "8c", 0.3368, 0.3368, 0.3368], ["Te", "12d", 0.25, 0.5, 0]], "relaxed_in": "r²SCAN", "starting_structure": "a calculated one from the Materials Project"}, "ground_state": {"method": "r²SCAN", "program": "our DFT code", "energy_above_hull_meV_per_atom": 6, "magnetic_order": "none"}, "notes_on_the_results": {"notes": ["Charges from +1 to −1 were calculated, in a supercell of 60 atoms whose images lie 9.9 Å apart. There, at one mean-value k-point, away from Γ, VASP relaxed 15 defect structures with PBEsol, and then, with r²SCAN, the best at each charge that the defect held. A relaxation stops, often at its first step in the second functional, once it is predicted to gain under 4 meV more in the first or 8 meV in the second, and that gain is counted. One that runs out of steps may have up to 50 meV left. The size correction (after Kumagai and Oba) uses a static permittivity of 24.", "Aligned by the mean electrostatic potential, HSE06's valence-band top lies 0.21 eV below r²SCAN's, and its conduction-band bottom 0.01 eV below r²SCAN's, whose gap is 1.05 eV with the supercell's settings. These values leave out spin–orbit coupling, which narrows the ground state's gap by 0.08 eV. Unless it is said below, a deep level stays put while those edges move, so its depth changes by that edge's shift.", "At a charge of 0 the electron has a wide orbital made of the band's own states, so that electron's energy is counted from the conduction-band bottom, and moves with it from r²SCAN to HSE06.", "At a charge of +1, it has 1 Nb at 1.84 Å and 1 Sb at 1.84 Å. At a charge of 0, with one unpaired electron and 46% of the atoms' spin on one Nb, it has 1 Nb at 1.75 Å.", "The following capture's numbers are only for information, and aren't settled, since a carrier has a wide orbital, which so small a cell confines. At a charge of 0 the defect can capture a hole from the valence-band top, which frees 1.10 eV. The atoms then rearrange, by 6.6 amu^½ Å in mass-weighted distance, and give 0.20 eV to phonons, so the emission peaks at 0.89 eV. An atom moves by 1.5 Å or more, so that distance is too long if a like site lies nearer. By the forces that set off that motion, the phonons' mean energy is 22 meV, and so the Huang–Rhys factor is 9.3. That makes the band 0.16 eV wide at half its height in the cold, and 0.25 eV at 300 K. The two states' parabolas cross 0.98 eV up, which is the classical barrier to capture without light. Any error in HSE06's gap passes into these energies.", "These further numbers aren't settled. A state at a charge of −1 isn't counted, since a carrier is too loosely held for this method to be trusted on its energy. If it is counted, then by r²SCAN's own states, at +1, 0 and −1, (0/−1) lies 0.09 eV below the conduction-band bottom. A carrier in a wide orbital is counted from its band edge there, and moves with it from r²SCAN to HSE06. The energy of so spread an electron depends on the cell. At its one k-point, the perfect crystal's lowest empty level lies 0.13 eV above the conduction-band bottom.", "The remaining notes are on the crystal's structure and ground state.", "Without spin–orbit coupling, a narrow gap in r²SCAN of a compound of Sb, Te, Hg or Tl can be too wide as well as too narrow."]}, "run_times": {"this_property": ["Our DFT code, HSE06 single point with band energies (20 atoms, 32 k-points, bands at 4 k-points): 3.6 min on 16 vCPUs (AMD EPYC).", "Our DFT code, r²SCAN single point with band energies (20 atoms, 4×4×4 k-mesh, bands at 4 k-points): 28 s on 4 vCPUs (AMD EPYC).", "Our DFT code, r²SCAN DFPT Γ-point phonons, permittivity and Born charges with their ground state (20 atoms, 4×4×4 k-mesh, further k-points of its own for the field's response): 3.5 min on 16 vCPUs (AMD EPYC).", "pydefect, finite-size charge corrections, 17 runs: 2 to 4 s each on 4 vCPUs, summing to 46 s.", "Its runs, timed or not, include those on the perfect crystal, and any on an element, but not those behind its hull of competing phases."]}}